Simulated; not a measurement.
{"material": "amorphous La₀.₈Sc₀.₂O₁.₀₉N₀.₂₇ on GaN", "family": "amorphous insulators on GaN and silicon carbide", "design": {"channel": "GaN", "host": "La", "guest": "Sc", "share": 0.2, "nitrogen": 0.2}, "what": "one periodic stack of partly crystallised La₀.₈Sc₀.₂O₁.₀₉N₀.₂₇ and GaN(0001), with two interfaces", "formula": "Ga120La33Sc8H18N133O51", "method": "Quenched from the melt with the learned potential PET-MAD, and partly relaxed in r²SCAN with the channel's inner planes held. The barriers use this stack's line-up, HSE06 edges for the channel, and dielectric-dependent PBE0 edges for the vibrating glass. The channel is two mirrored halves, whose backs are capped with hydrogen and face each other across a gap.", "check_against_measurements": {"summary": "Barriers for holes were compared with 18 photoemission values from three groups, mostly of simple oxides on GaN. A change of insulator within one group's values was 0.63 eV off, against 1.03 eV for predicting no change, but among the metal oxides alone it was hardly better than predicting no change. Barriers for electrons failed the same check (1.6 eV off, no better than no change), and oxynitrides, the interface's own dipole and the other properties are unchecked.", "properties": {"barrier for holes": {"bar": "missed, with an error in a change of 0.63 eV, where 0.5 was allowed and predicting no change gives 1.03", "least_change_taken_as_resolved": "0.65 eV"}}, "failed": {"barrier for electrons": "an error in a change of 1.63 eV, against a bar of 0.50 and 1.60 for predicting no change"}}, "known_limit": "Against 12 measured cases on GaN and SiC, ten of this method's conduction edges were within about 0.8 eV, as often high as low. MgO's was about 3 eV too low, and that of an oxide of Al and Ti 1.5 eV too high. So a change in the barrier for electrons between insulators was no better than predicting none.", "caveats": ["By our own rule, a cell is partly crystallised if its cations' strongest Bragg peak is over half a perfect crystal's. Glassy ones have 0.15 to 0.4 of it, and some lie between.", "The hybrid's gaps of these glasses can miss those of real films by about 2 eV either way. Silica's is 9.9 eV against a measured 8.9 (Afanas'ev and Stesmans, 2000), and MgO's barriers on GaN are 2.3 eV for holes and 0.1 for electrons, against a measured 1.2 and 2.8 (Supardan and colleagues, 2019)."], "against_photoemission": "This very pair wasn't compared. In the check's La₂O₃ on GaN, the barrier for holes is 0.97 eV below one group's measured value. Nitrogen moves the valence edge, and this design may miss by another amount.", "quench_ps": 13.8, "partly_crystallised": true, "strongest_bragg_peak_of_the_cations": 0.562, "barriers_ev": {"electrons": 0.905, "holes": -0.419}, "r2scan_gap_at_one_k_point_ev": 1.07, "largest_force_left_ev_angstrom": 0.294, "structure_from_learned_potential": {"lattice_angstrom": [[9.567, 5.524, 0.0], [-9.567, 5.524, 0.0], [0.0, 0.0, 49.157]], "sites_fractional": [["Ga", 0.9955, 0.5017, 0.5706], ["Ga", 0.1935, 0.8429, 0.5673], ["Ga", 0.007, 0.0057, 0.5649], ["Ga", 0.1451, 0.322, 0.5713], ["Ga", 0.329, 0.6648, 0.5651], ["Ga", 0.3237, 0.1627, 0.5745], ["Ga", 0.502, 0.5067, 0.5734], ["Ga", 0.6662, 0.85, 0.5724], ["Ga", 0.4843, 0.9839, 0.5726], ["Ga", 0.6629, 0.3251, 0.5763], ["Ga", 0.8419, 0.6709, 0.5716], ["Ga", 0.8561, 0.1717, 0.5726], ["N", 0.1632, 0.6643, 0.5561], ["N", 0.3439, 0.0168, 0.5554], ["N", 0.1701, 0.1727, 0.5561], ["N", 0.325, 0.4932, 0.5602], ["N", 0.4951, 0.8292, 0.5564], ["N", 0.4975, 0.3336, 0.5614], ["N", 0.6726, 0.6773, 0.5602], ["N", 0.8383, 0.0014, 0.5565], ["N", 0.6681, 0.1573, 0.5621], ["N", 0.8262, 0.4977, 0.5589], ["N", 0.0136, 0.8381, 0.559], ["N", 0.9965, 0.3426, 0.555], ["Ga", 0.1646, 0.6649, 0.5164], ["Ga", 0.336, 0.0039, 0.5169], ["Ga", 0.1694, 0.1687, 0.517], ["Ga", 0.3324, 0.4972, 0.5182], ["Ga", 0.5009, 0.8347, 0.5169], ["Ga", 0.5, 0.3325, 0.5202], ["Ga", 0.6674, 0.6682, 0.5193], ["Ga", 0.8326, 0.0006, 0.517], ["Ga", 0.6673, 0.1661, 0.5201], ["Ga", 0.8313, 0.4982, 0.5188], ["Ga", 0.001, 0.8327, 0.5175], ["Ga", 0.9993, 0.3341, 0.5169], ["N", 0.0, 0.5, 0.5049], ["N", 0.1667, 0.8333, 0.5049], ["N", 0.0, 0.0, 0.5049], ["N", 0.1667, 0.3333, 0.5049], ["N", 0.3333, 0.6667, 0.5049], ["N", 0.3333, 0.1667, 0.5049], ["N", 0.5, 0.5, 0.5049], ["N", 0.6667, 0.8333, 0.5049], ["N", 0.5, 0.0, 0.5049], ["N", 0.6667, 0.3333, 0.5049], ["N", 0.8333, 0.6667, 0.5049], ["N", 0.8333, 0.1667, 0.5049], ["Ga", 0.0, 0.5, 0.4651], ["Ga", 0.1667, 0.8333, 0.4651], ["Ga", 0.0, 0.0, 0.4651], ["Ga", 0.1667, 0.3333, 0.4651], ["Ga", 0.3333, 0.6667, 0.4651], ["Ga", 0.3333, 0.1667, 0.4651], ["Ga", 0.5, 0.5, 0.4651], ["Ga", 0.6667, 0.8333, 0.4651], ["Ga", 0.5, 0.0, 0.4651], ["Ga", 0.6667, 0.3333, 0.4651], ["Ga", 0.8333, 0.6667, 0.4651], ["Ga", 0.8333, 0.1667, 0.4651], ["N", 0.1667, 0.6667, 0.4521], ["N", 0.3333, 1.0, 0.4521], ["N", 0.1667, 0.1667, 0.4521], ["N", 0.3333, 0.5, 0.4521], ["N", 0.5, 0.8333, 0.4521], ["N", 0.5, 0.3333, 0.4521], ["N", 0.6667, 0.6667, 0.4521], ["N", 0.8333, 1.0, 0.4521], ["N", 0.6667, 0.1667, 0.4521], ["N", 0.8333, 0.5, 0.4521], ["N", 0.0, 0.8333, 0.4521], ["N", 1.0, 0.3333, 0.4521], ["Ga", 0.1667, 0.6667, 0.4123], ["Ga", 0.3333, 1.0, 0.4123], ["Ga", 0.1667, 0.1667, 0.4123], ["Ga", 0.3333, 0.5, 0.4123], ["Ga", 0.5, 0.8333, 0.4123], ["Ga", 0.5, 0.3333, 0.4123], ["Ga", 0.6667, 0.6667, 0.4123], ["Ga", 0.8333, 1.0, 0.4123], ["Ga", 0.6667, 0.1667, 0.4123], ["Ga", 0.8333, 0.5, 0.4123], ["Ga", 0.0, 0.8333, 0.4123], ["Ga", 1.0, 0.3333, 0.4123], ["N", 0.0, 0.5, 0.3993], ["N", 0.1667, 0.8333, 0.3993], ["N", 0.0, 0.0, 0.3993], ["N", 0.1667, 0.3333, 0.3993], ["N", 0.3333, 0.6667, 0.3993], ["N", 0.3333, 0.1667, 0.3993], ["N", 0.5, 0.5, 0.3993], ["N", 0.6667, 0.8333, 0.3993], ["N", 0.5, 0.0, 0.3993], ["N", 0.6667, 0.3333, 0.3993], ["N", 0.8333, 0.6667, 0.3993], ["N", 0.8333, 0.1667, 0.3993], ["Ga", 0.0, 0.5, 0.3594], ["Ga", 0.1667, 0.8333, 0.3594], ["Ga", 0.0, 0.0, 0.3594], ["Ga", 0.1667, 0.3333, 0.3594], ["Ga", 0.3333, 0.6667, 0.3594], ["Ga", 0.3333, 0.1667, 0.3594], ["Ga", 0.5, 0.5, 0.3594], ["Ga", 0.6667, 0.8333, 0.3594], ["Ga", 0.5, 0.0, 0.3594], ["Ga", 0.6667, 0.3333, 0.3594], ["Ga", 0.8333, 0.6667, 0.3594], ["Ga", 0.8333, 0.1667, 0.3594], ["N", 0.1667, 0.6667, 0.3464], ["N", 0.3333, 1.0, 0.3464], ["N", 0.1667, 0.1667, 0.3464], ["N", 0.3333, 0.5, 0.3464], ["N", 0.5, 0.8333, 0.3464], ["N", 0.5, 0.3333, 0.3464], ["N", 0.6667, 0.6667, 0.3464], ["N", 0.8333, 1.0, 0.3464], ["N", 0.6667, 0.1667, 0.3464], ["N", 0.8333, 0.5, 0.3464], ["N", 0.0, 0.8333, 0.3464], ["N", 1.0, 0.3333, 0.3464], ["H", 0.3333, 1.0, 0.3257], ["H", 0.1667, 0.1667, 0.3257], ["H", 0.3333, 0.5, 0.3257], ["H", 0.5, 0.8333, 0.3257], ["H", 0.6667, 0.6667, 0.3257], ["H", 0.6667, 0.1667, 0.3257], ["H", 0.8333, 0.5, 0.3257], ["H", 0.0, 0.8333, 0.3257], ["H", 1.0, 0.3333, 0.3257], ["Ga", 0.0011, 0.52, 0.0001], ["Ga", 0.15, 0.8152, 0.0002], ["Ga", 0.0017, 0.0031, 0.0003], ["Ga", 0.1723, 0.3375, 0.001], ["Ga", 0.3397, 0.6693, 0.9942], ["Ga", 0.3306, 0.1652, 0.9995], ["Ga", 0.5162, 0.5017, 0.0], ["Ga", 0.67, 0.8375, 0.9991], ["Ga", 0.4941, 0.0012, 0.999], ["Ga", 0.6768, 0.3344, 0.0014], ["Ga", 0.8522, 0.6681, 0.001], ["Ga", 0.8318, 0.1691, 0.009], ["N", 0.1777, 0.6661, 0.0132], ["N", 0.3222, 0.9916, 0.0117], ["N", 0.1667, 0.1696, 0.0136], ["N", 0.3442, 0.5043, 0.0114], ["N", 0.5011, 0.8353, 0.0113], ["N", 0.5046, 0.329, 0.0126], ["N", 0.6805, 0.6734, 0.0117], ["N", 0.8355, 0.0031, 0.0139], ["N", 0.6622, 0.1627, 0.0145], ["N", 0.8326, 0.4985, 0.0162], ["N", 0.0025, 0.8414, 0.0149], ["N", 0.0007, 0.3421, 0.0109], ["Ga", 0.1698, 0.6674, 0.0527], ["Ga", 0.3312, 0.9985, 0.0521], ["Ga", 0.167, 0.1665, 0.053], ["Ga", 0.336, 0.5026, 0.0518], ["Ga", 0.499, 0.8328, 0.0515], ["Ga", 0.5001, 0.3328, 0.0526], ["Ga", 0.6689, 0.6676, 0.0523], ["Ga", 0.8334, 0.9974, 0.0539], ["Ga", 0.6632, 0.1658, 0.0543], ["Ga", 0.833, 0.4998, 0.0545], ["Ga", 0.0008, 0.8344, 0.0538], ["Ga", 0.0028, 0.3373, 0.0534], ["N", 0.0, 0.5, 0.0659], ["N", 0.1667, 0.8333, 0.0659], ["N", 0.0, 0.0, 0.0659], ["N", 0.1667, 0.3333, 0.0659], ["N", 0.3333, 0.6667, 0.0659], ["N", 0.3333, 0.1667, 0.0659], ["N", 0.5, 0.5, 0.0659], ["N", 0.6667, 0.8333, 0.0659], ["N", 0.5, 0.0, 0.0659], ["N", 0.6667, 0.3333, 0.0659], ["N", 0.8333, 0.6667, 0.0659], ["N", 0.8333, 0.1667, 0.0659], ["Ga", 0.0, 0.5, 0.1057], ["Ga", 0.1667, 0.8333, 0.1057], ["Ga", 0.0, 0.0, 0.1057], ["Ga", 0.1667, 0.3333, 0.1057], ["Ga", 0.3333, 0.6667, 0.1057], ["Ga", 0.3333, 0.1667, 0.1057], ["Ga", 0.5, 0.5, 0.1057], ["Ga", 0.6667, 0.8333, 0.1057], ["Ga", 0.5, 0.0, 0.1057], ["Ga", 0.6667, 0.3333, 0.1057], ["Ga", 0.8333, 0.6667, 0.1057], ["Ga", 0.8333, 0.1667, 0.1057], ["N", 0.1667, 0.6667, 0.1187], ["N", 0.3333, 1.0, 0.1187], ["N", 0.1667, 0.1667, 0.1187], ["N", 0.3333, 0.5, 0.1187], ["N", 0.5, 0.8333, 0.1187], ["N", 0.5, 0.3333, 0.1187], ["N", 0.6667, 0.6667, 0.1187], ["N", 0.8333, 1.0, 0.1187], ["N", 0.6667, 0.1667, 0.1187], ["N", 0.8333, 0.5, 0.1187], ["N", 0.0, 0.8333, 0.1187], ["N", 1.0, 0.3333, 0.1187], ["Ga", 0.1667, 0.6667, 0.1585], ["Ga", 0.3333, 1.0, 0.1585], ["Ga", 0.1667, 0.1667, 0.1585], ["Ga", 0.3333, 0.5, 0.1585], ["Ga", 0.5, 0.8333, 0.1585], ["Ga", 0.5, 0.3333, 0.1585], ["Ga", 0.6667, 0.6667, 0.1585], ["Ga", 0.8333, 1.0, 0.1585], ["Ga", 0.6667, 0.1667, 0.1585], ["Ga", 0.8333, 0.5, 0.1585], ["Ga", 0.0, 0.8333, 0.1585], ["Ga", 1.0, 0.3333, 0.1585], ["N", 0.0, 0.5, 0.1715], ["N", 0.1667, 0.8333, 0.1715], ["N", 0.0, 0.0, 0.1715], ["N", 0.1667, 0.3333, 0.1715], ["N", 0.3333, 0.6667, 0.1715], ["N", 0.3333, 0.1667, 0.1715], ["N", 0.5, 0.5, 0.1715], ["N", 0.6667, 0.8333, 0.1715], ["N", 0.5, 0.0, 0.1715], ["N", 0.6667, 0.3333, 0.1715], ["N", 0.8333, 0.6667, 0.1715], ["N", 0.8333, 0.1667, 0.1715], ["Ga", 0.0, 0.5, 0.2113], ["Ga", 0.1667, 0.8333, 0.2113], ["Ga", 0.0, 0.0, 0.2113], ["Ga", 0.1667, 0.3333, 0.2113], ["Ga", 0.3333, 0.6667, 0.2113], ["Ga", 0.3333, 0.1667, 0.2113], ["Ga", 0.5, 0.5, 0.2113], ["Ga", 0.6667, 0.8333, 0.2113], ["Ga", 0.5, 0.0, 0.2113], ["Ga", 0.6667, 0.3333, 0.2113], ["Ga", 0.8333, 0.6667, 0.2113], ["Ga", 0.8333, 0.1667, 0.2113], ["N", 0.1667, 0.6667, 0.2244], ["N", 0.3333, 1.0, 0.2244], ["N", 0.1667, 0.1667, 0.2244], ["N", 0.3333, 0.5, 0.2244], ["N", 0.5, 0.8333, 0.2244], ["N", 0.5, 0.3333, 0.2244], ["N", 0.6667, 0.6667, 0.2244], ["N", 0.8333, 1.0, 0.2244], ["N", 0.6667, 0.1667, 0.2244], ["N", 0.8333, 0.5, 0.2244], ["N", 0.0, 0.8333, 0.2244], ["N", 1.0, 0.3333, 0.2244], ["H", 0.3333, 1.0, 0.2451], ["H", 0.1667, 0.1667, 0.2451], ["H", 0.3333, 0.5, 0.2451], ["H", 0.5, 0.8333, 0.2451], ["H", 0.6667, 0.6667, 0.2451], ["H", 0.6667, 0.1667, 0.2451], ["H", 0.8333, 0.5, 0.2451], ["H", 0.0, 0.8333, 0.2451], ["H", 1.0, 0.3333, 0.2451], ["O", 0.0721, 0.7246, 0.8416], ["La", 0.8481, 0.2605, 0.696], ["La", 0.9718, 0.2032, 0.9414], ["O", 0.2608, 0.5431, 0.862], ["La", 0.0819, 0.4318, 0.7581], ["La", 0.7789, 0.0393, 0.76], ["N", 0.9749, 0.4037, 0.9199], ["La", 0.0597, 0.6487, 0.6994], ["O", 0.1687, 0.3377, 0.9632], ["O", 0.9937, 0.9497, 0.6453], ["O", 0.013, 0.1803, 0.7702], ["La", 0.16, 0.9564, 0.8256], ["O", 0.3975, 0.2209, 0.8542], ["O", 0.1788, 0.1257, 0.7144], ["O", 0.9369, 0.1613, 0.8676], ["O", 0.1935, 0.8614, 0.6732], ["O", 0.5438, 0.5036, 0.9626], ["O", 0.0368, 0.6118, 0.7471], ["O", 0.6886, 0.543, 0.6496], ["N", 0.6646, 0.919, 0.6079], ["La", 0.9934, 0.203, 0.8201], ["O", 0.3334, 0.1339, 0.9063], ["O", 0.6076, 0.1373, 0.9071], ["Sc", 0.4064, 0.8863, 0.762], ["O", 0.5076, 0.5364, 0.6103], ["N", 0.2523, 0.1146, 0.6115], ["O", 0.9136, 0.1957, 0.6567], ["Sc", 0.883, 0.4945, 0.9418], ["O", 0.782, 0.4288, 0.8545], ["La", 0.5308, 0.2616, 0.9378], ["O", 0.2865, 0.4003, 0.7513], ["O", 0.7399, 0.3441, 0.9658], ["La", 0.9293, 0.725, 0.762], ["N", 0.9561, 0.8353, 0.9049], ["O", 0.987, 0.9965, 0.963], ["O", 0.7227, 0.7281, 0.7831], ["O", 0.1061, 0.9224, 0.7814], ["N", 0.475, 0.3247, 0.6882], ["La", 0.5049, 0.6728, 0.8728], ["La", 0.6747, 0.5671, 0.6943], ["La", 0.0784, 0.4162, 0.6403], ["O", 0.3262, 0.1722, 0.9625], ["N", 0.0106, 0.2251, 0.6018], ["La", 0.1474, 0.9851, 0.934], ["O", 0.1748, 0.1688, 0.8154], ["O", 0.5388, 0.7864, 0.8311], ["O", 0.6507, 0.6105, 0.8461], ["O", 0.5722, 0.0467, 0.7817], ["O", 0.7038, 0.8533, 0.9013], ["O", 0.5469, 0.8482, 0.7442], ["La", 0.7208, 0.752, 0.6285], ["O", 0.3897, 0.8131, 0.8951], ["O", 0.7152, 0.7901, 0.6751], ["La", 0.2569, 0.2767, 0.8817], ["O", 0.0086, 0.5202, 0.6083], ["Sc", 0.5731, 0.9812, 0.8201], ["La", 0.7701, 0.7361, 0.9359], ["N", 0.9172, 0.4759, 0.6665], ["La", 0.2157, 0.167, 0.7652], ["La", 0.9586, 0.9505, 0.6931], ["O", 0.687, 0.8625, 0.9621], ["La", 0.209, 0.5835, 0.9079], ["La", 0.4677, 0.3409, 0.6359], ["La", 0.8768, 0.6591, 0.8684], ["La", 0.5865, 0.2332, 0.7553], ["O", 0.5957, 0.0622, 0.6766], ["O", 0.5069, 0.3281, 0.7849], ["La", 0.3689, 0.078, 0.694], ["O", 0.4981, 0.6052, 0.7141], ["N", 0.6663, 0.3109, 0.6151], ["La", 0.5803, 0.859, 0.697], ["O", 0.9058, 0.8837, 0.8458], ["O", 0.2268, 0.3169, 0.6521], ["Sc", 0.7289, 0.802, 0.8202], ["O", 0.7703, 0.0005, 0.8089], ["O", 0.3609, 0.9171, 0.8268], ["N", 0.9904, 0.6642, 0.9725], ["O", 0.6253, 0.1301, 0.8471], ["La", 0.5327, 0.8965, 0.9348], ["O", 0.0678, 0.1285, 0.9107], ["La", 0.4827, 0.6171, 0.7611], ["La", 0.2226, 0.6486, 0.8242], ["Sc", 0.9012, 0.9678, 0.8836], ["La", 0.4256, 0.0328, 0.8747], ["La", 0.5819, 0.3702, 0.8302], ["O", 0.758, 0.5233, 0.9179], ["La", 0.807, 0.2716, 0.8794], ["O", 0.3162, 0.681, 0.7767], ["O", 0.3164, 0.8648, 0.5982], ["O", 0.0639, 0.4302, 0.8059], ["Sc", 0.8287, 0.4998, 0.6303], ["Sc", 0.3642, 0.4856, 0.9491], ["O", 0.091, 0.4246, 0.7069], ["La", 0.2861, 0.3681, 0.7009], ["O", 0.8851, 0.694, 0.6092], ["O", 0.4996, 0.0417, 0.9627], ["N", 0.9053, 0.7386, 0.7155], ["N", 0.395, 0.0332, 0.7389], ["La", 0.6979, 0.1123, 0.6319], ["N", 0.3664, 0.4783, 0.9082], ["O", 0.8099, 0.2594, 0.7451], ["La", 0.14, 0.8662, 0.6283], ["N", 0.3454, 0.6633, 0.9551], ["O", 0.8039, 0.0209, 0.7125], ["Sc", 0.0969, 0.1448, 0.6294]]}, "structure_after_r2scan": {"lattice_angstrom": [[9.567, 5.524, 0.0], [-9.567, 5.524, 0.0], [0.0, 0.0, 49.157]], "sites_fractional": [["Ga", 0.9922, 0.4964, 0.5713], ["Ga", 0.1857, 0.8395, 0.5675], ["Ga", 0.0043, 0.0188, 0.5705], ["Ga", 0.1443, 0.3156, 0.5702], ["Ga", 0.3246, 0.6653, 0.5665], ["Ga", 0.3172, 0.156, 0.5741], ["Ga", 0.4971, 0.5009, 0.5728], ["Ga", 0.6618, 0.8448, 0.5717], ["Ga", 0.4815, 0.9799, 0.5719], ["Ga", 0.6582, 0.3196, 0.5756], ["Ga", 0.8407, 0.6687, 0.5714], ["Ga", 0.8481, 0.1625, 0.5705], ["N", 0.1572, 0.6604, 0.5563], ["N", 0.34, 0.0111, 0.5555], ["N", 0.1706, 0.1698, 0.5551], ["N", 0.3221, 0.4934, 0.5602], ["N", 0.491, 0.8255, 0.5559], ["N", 0.4938, 0.3288, 0.5609], ["N", 0.6688, 0.6717, 0.5602], ["N", 0.8312, 0.9932, 0.5554], ["N", 0.6648, 0.1533, 0.5612], ["N", 0.8245, 0.4944, 0.5589], ["N", 0.0099, 0.8422, 0.5602], ["N", 0.9946, 0.3386, 0.5555], ["Ga", 0.1642, 0.6648, 0.5168], ["Ga", 0.3355, 0.0035, 0.5171], ["Ga", 0.1681, 0.1668, 0.517], ["Ga", 0.3317, 0.4976, 0.5186], ["Ga", 0.5004, 0.8339, 0.5169], ["Ga", 0.4988, 0.3314, 0.5202], ["Ga", 0.6673, 0.6679, 0.5194], ["Ga", 0.8332, 0.9993, 0.5171], ["Ga", 0.6667, 0.1651, 0.5198], ["Ga", 0.8312, 0.4981, 0.519], ["Ga", 0.001, 0.8354, 0.5189], ["Ga", 0.9993, 0.3342, 0.5171], ["N", 0.0, 0.5, 0.5049], ["N", 0.1667, 0.8333, 0.5049], ["N", 0.0, 0.0, 0.5049], ["N", 0.1667, 0.3333, 0.5049], ["N", 0.3333, 0.6667, 0.5049], ["N", 0.3333, 0.1667, 0.5049], ["N", 0.5, 0.5, 0.5049], ["N", 0.6667, 0.8333, 0.5049], ["N", 0.5, 0.0, 0.5049], ["N", 0.6667, 0.3333, 0.5049], ["N", 0.8333, 0.6667, 0.5049], ["N", 0.8333, 0.1667, 0.5049], ["Ga", 0.0, 0.5, 0.4651], ["Ga", 0.1667, 0.8333, 0.4651], ["Ga", 0.0, 0.0, 0.4651], ["Ga", 0.1667, 0.3333, 0.4651], ["Ga", 0.3333, 0.6667, 0.4651], ["Ga", 0.3333, 0.1667, 0.4651], ["Ga", 0.5, 0.5, 0.4651], ["Ga", 0.6667, 0.8333, 0.4651], ["Ga", 0.5, 0.0, 0.4651], ["Ga", 0.6667, 0.3333, 0.4651], ["Ga", 0.8333, 0.6667, 0.4651], ["Ga", 0.8333, 0.1667, 0.4651], ["N", 0.1667, 0.6667, 0.4521], ["N", 0.3333, 1.0, 0.4521], ["N", 0.1667, 0.1667, 0.4521], ["N", 0.3333, 0.5, 0.4521], ["N", 0.5, 0.8333, 0.4521], ["N", 0.5, 0.3333, 0.4521], ["N", 0.6667, 0.6667, 0.4521], ["N", 0.8333, 1.0, 0.4521], ["N", 0.6667, 0.1667, 0.4521], ["N", 0.8333, 0.5, 0.4521], ["N", 0.0, 0.8333, 0.4521], ["N", 1.0, 0.3333, 0.4521], ["Ga", 0.1667, 0.6667, 0.4123], ["Ga", 0.3333, 1.0, 0.4123], ["Ga", 0.1667, 0.1667, 0.4123], ["Ga", 0.3333, 0.5, 0.4123], ["Ga", 0.5, 0.8333, 0.4123], ["Ga", 0.5, 0.3333, 0.4123], ["Ga", 0.6667, 0.6667, 0.4123], ["Ga", 0.8333, 1.0, 0.4123], ["Ga", 0.6667, 0.1667, 0.4123], ["Ga", 0.8333, 0.5, 0.4123], ["Ga", 0.0, 0.8333, 0.4123], ["Ga", 1.0, 0.3333, 0.4123], ["N", 0.0, 0.5, 0.3993], ["N", 0.1667, 0.8333, 0.3993], ["N", 0.0, 0.0, 0.3993], ["N", 0.1667, 0.3333, 0.3993], ["N", 0.3333, 0.6667, 0.3993], ["N", 0.3333, 0.1667, 0.3993], ["N", 0.5, 0.5, 0.3993], ["N", 0.6667, 0.8333, 0.3993], ["N", 0.5, 0.0, 0.3993], ["N", 0.6667, 0.3333, 0.3993], ["N", 0.8333, 0.6667, 0.3993], ["N", 0.8333, 0.1667, 0.3993], ["Ga", 0.0, 0.5, 0.3594], ["Ga", 0.1667, 0.8333, 0.3594], ["Ga", 0.0, 0.0, 0.3594], ["Ga", 0.1667, 0.3333, 0.3594], ["Ga", 0.3333, 0.6667, 0.3594], ["Ga", 0.3333, 0.1667, 0.3594], ["Ga", 0.5, 0.5, 0.3594], ["Ga", 0.6667, 0.8333, 0.3594], ["Ga", 0.5, 0.0, 0.3594], ["Ga", 0.6667, 0.3333, 0.3594], ["Ga", 0.8333, 0.6667, 0.3594], ["Ga", 0.8333, 0.1667, 0.3594], ["N", 0.1667, 0.6667, 0.3464], ["N", 0.3333, 1.0, 0.3464], ["N", 0.1667, 0.1667, 0.3464], ["N", 0.3333, 0.5, 0.3464], ["N", 0.5, 0.8333, 0.3464], ["N", 0.5, 0.3333, 0.3464], ["N", 0.6667, 0.6667, 0.3464], ["N", 0.8333, 1.0, 0.3464], ["N", 0.6667, 0.1667, 0.3464], ["N", 0.8333, 0.5, 0.3464], ["N", 0.0, 0.8333, 0.3464], ["N", 1.0, 0.3333, 0.3464], ["H", 0.3333, 1.0, 0.3257], ["H", 0.1667, 0.1667, 0.3257], ["H", 0.3333, 0.5, 0.3257], ["H", 0.5, 0.8333, 0.3257], ["H", 0.6667, 0.6667, 0.3257], ["H", 0.6667, 0.1667, 0.3257], ["H", 0.8333, 0.5, 0.3257], ["H", 0.0, 0.8333, 0.3257], ["H", 1.0, 0.3333, 0.3257], ["Ga", 0.9989, 0.5186, 0.9996], ["Ga", 0.1494, 0.8142, 0.9999], ["Ga", 0.0003, 0.0019, 0.0004], ["Ga", 0.1693, 0.3353, 0.0007], ["Ga", 0.3371, 0.6674, 0.9938], ["Ga", 0.3288, 0.1636, 0.9993], ["Ga", 0.5134, 0.5004, 0.9994], ["Ga", 0.6688, 0.8371, 0.9984], ["Ga", 0.4934, 0.9993, 0.9986], ["Ga", 0.6746, 0.3337, 0.0013], ["Ga", 0.8514, 0.6664, 0.0005], ["Ga", 0.8302, 0.1688, 0.0087], ["N", 0.1751, 0.6648, 0.0132], ["N", 0.3223, 0.9909, 0.0117], ["N", 0.1654, 0.1684, 0.0137], ["N", 0.3417, 0.5022, 0.0113], ["N", 0.5, 0.8337, 0.0113], ["N", 0.5028, 0.3286, 0.0126], ["N", 0.6791, 0.6721, 0.0113], ["N", 0.8339, 0.0027, 0.0138], ["N", 0.6607, 0.1622, 0.0144], ["N", 0.831, 0.4971, 0.0162], ["N", 0.0015, 0.8393, 0.0147], ["N", 0.9994, 0.3415, 0.0113], ["Ga", 0.1695, 0.6672, 0.0525], ["Ga", 0.3311, 0.9982, 0.0518], ["Ga", 0.1669, 0.1666, 0.0528], ["Ga", 0.3357, 0.5024, 0.0515], ["Ga", 0.4989, 0.8326, 0.0513], ["Ga", 0.4999, 0.3328, 0.0523], ["Ga", 0.669, 0.6675, 0.0518], ["Ga", 0.8331, 0.9975, 0.0536], ["Ga", 0.663, 0.1657, 0.054], ["Ga", 0.8329, 0.4999, 0.0543], ["Ga", 0.0006, 0.8341, 0.0535], ["Ga", 0.0026, 0.3374, 0.0531], ["N", 0.0, 0.5, 0.0659], ["N", 0.1667, 0.8333, 0.0659], ["N", 0.0, 0.0, 0.0659], ["N", 0.1667, 0.3333, 0.0659], ["N", 0.3333, 0.6667, 0.0659], ["N", 0.3333, 0.1667, 0.0659], ["N", 0.5, 0.5, 0.0659], ["N", 0.6667, 0.8333, 0.0659], ["N", 0.5, 0.0, 0.0659], ["N", 0.6667, 0.3333, 0.0659], ["N", 0.8333, 0.6667, 0.0659], ["N", 0.8333, 0.1667, 0.0659], ["Ga", 0.0, 0.5, 0.1057], ["Ga", 0.1667, 0.8333, 0.1057], ["Ga", 0.0, 0.0, 0.1057], ["Ga", 0.1667, 0.3333, 0.1057], ["Ga", 0.3333, 0.6667, 0.1057], ["Ga", 0.3333, 0.1667, 0.1057], ["Ga", 0.5, 0.5, 0.1057], ["Ga", 0.6667, 0.8333, 0.1057], ["Ga", 0.5, 0.0, 0.1057], ["Ga", 0.6667, 0.3333, 0.1057], ["Ga", 0.8333, 0.6667, 0.1057], ["Ga", 0.8333, 0.1667, 0.1057], ["N", 0.1667, 0.6667, 0.1187], ["N", 0.3333, 1.0, 0.1187], ["N", 0.1667, 0.1667, 0.1187], ["N", 0.3333, 0.5, 0.1187], ["N", 0.5, 0.8333, 0.1187], ["N", 0.5, 0.3333, 0.1187], ["N", 0.6667, 0.6667, 0.1187], ["N", 0.8333, 1.0, 0.1187], ["N", 0.6667, 0.1667, 0.1187], ["N", 0.8333, 0.5, 0.1187], ["N", 0.0, 0.8333, 0.1187], ["N", 1.0, 0.3333, 0.1187], ["Ga", 0.1667, 0.6667, 0.1585], ["Ga", 0.3333, 1.0, 0.1585], ["Ga", 0.1667, 0.1667, 0.1585], ["Ga", 0.3333, 0.5, 0.1585], ["Ga", 0.5, 0.8333, 0.1585], ["Ga", 0.5, 0.3333, 0.1585], ["Ga", 0.6667, 0.6667, 0.1585], ["Ga", 0.8333, 1.0, 0.1585], ["Ga", 0.6667, 0.1667, 0.1585], ["Ga", 0.8333, 0.5, 0.1585], ["Ga", 0.0, 0.8333, 0.1585], ["Ga", 1.0, 0.3333, 0.1585], ["N", 0.0, 0.5, 0.1715], ["N", 0.1667, 0.8333, 0.1715], ["N", 0.0, 0.0, 0.1715], ["N", 0.1667, 0.3333, 0.1715], ["N", 0.3333, 0.6667, 0.1715], ["N", 0.3333, 0.1667, 0.1715], ["N", 0.5, 0.5, 0.1715], ["N", 0.6667, 0.8333, 0.1715], ["N", 0.5, 0.0, 0.1715], ["N", 0.6667, 0.3333, 0.1715], ["N", 0.8333, 0.6667, 0.1715], ["N", 0.8333, 0.1667, 0.1715], ["Ga", 0.0, 0.5, 0.2113], ["Ga", 0.1667, 0.8333, 0.2113], ["Ga", 0.0, 0.0, 0.2113], ["Ga", 0.1667, 0.3333, 0.2113], ["Ga", 0.3333, 0.6667, 0.2113], ["Ga", 0.3333, 0.1667, 0.2113], ["Ga", 0.5, 0.5, 0.2113], ["Ga", 0.6667, 0.8333, 0.2113], ["Ga", 0.5, 0.0, 0.2113], ["Ga", 0.6667, 0.3333, 0.2113], ["Ga", 0.8333, 0.6667, 0.2113], ["Ga", 0.8333, 0.1667, 0.2113], ["N", 0.1667, 0.6667, 0.2244], ["N", 0.3333, 1.0, 0.2244], ["N", 0.1667, 0.1667, 0.2244], ["N", 0.3333, 0.5, 0.2244], ["N", 0.5, 0.8333, 0.2244], ["N", 0.5, 0.3333, 0.2244], ["N", 0.6667, 0.6667, 0.2244], ["N", 0.8333, 1.0, 0.2244], ["N", 0.6667, 0.1667, 0.2244], ["N", 0.8333, 0.5, 0.2244], ["N", 0.0, 0.8333, 0.2244], ["N", 1.0, 0.3333, 0.2244], ["H", 0.3333, 1.0, 0.2451], ["H", 0.1667, 0.1667, 0.2451], ["H", 0.3333, 0.5, 0.2451], ["H", 0.5, 0.8333, 0.2451], ["H", 0.6667, 0.6667, 0.2451], ["H", 0.6667, 0.1667, 0.2451], ["H", 0.8333, 0.5, 0.2451], ["H", 0.0, 0.8333, 0.2451], ["H", 1.0, 0.3333, 0.2451], ["O", 0.0875, 0.7173, 0.8473], ["La", 0.8265, 0.2254, 0.6956], ["La", 0.9623, 0.1906, 0.941], ["O", 0.25, 0.5112, 0.8602], ["La", 0.0561, 0.3965, 0.7578], ["La", 0.7511, 0.9973, 0.7602], ["N", 0.9603, 0.3869, 0.9184], ["La", 0.0303, 0.6205, 0.7015], ["O", 0.1595, 0.3312, 0.9633], ["O", 0.9787, 0.9327, 0.6447], ["O", 0.9859, 0.1478, 0.7693], ["La", 0.1467, 0.9296, 0.8225], ["O", 0.3705, 0.1924, 0.8533], ["O", 0.1551, 0.0953, 0.7116], ["O", 0.93, 0.1446, 0.8667], ["O", 0.1699, 0.8356, 0.6742], ["O", 0.5362, 0.5002, 0.9621], ["O", 0.9819, 0.5561, 0.7473], ["O", 0.6723, 0.5207, 0.6489], ["N", 0.6518, 0.9034, 0.6075], ["La", 0.9873, 0.1759, 0.8187], ["O", 0.3242, 0.1188, 0.9067], ["O", 0.5912, 0.1179, 0.9059], ["Sc", 0.3791, 0.8758, 0.7671], ["O", 0.4968, 0.5206, 0.6098], ["N", 0.2387, 0.1025, 0.611], ["O", 0.913, 0.1796, 0.6543], ["Sc", 0.8758, 0.4854, 0.9407], ["O", 0.7785, 0.415, 0.8545], ["La", 0.523, 0.2483, 0.9372], ["O", 0.2649, 0.3656, 0.7502], ["O", 0.7332, 0.3411, 0.9657], ["La", 0.8754, 0.6736, 0.7627], ["N", 0.9453, 0.8203, 0.905], ["O", 0.9822, 0.992, 0.9635], ["O", 0.6942, 0.7335, 0.7807], ["O", 0.0545, 0.8735, 0.7808], ["N", 0.453, 0.2939, 0.6873], ["La", 0.4963, 0.6534, 0.8721], ["La", 0.6507, 0.5373, 0.6935], ["La", 0.0692, 0.4126, 0.6455], ["O", 0.321, 0.165, 0.9626], ["N", 0.9984, 0.1765, 0.5966], ["La", 0.1355, 0.9743, 0.9341], ["O", 0.1697, 0.1412, 0.8105], ["O", 0.519, 0.7685, 0.8309], ["O", 0.6413, 0.5947, 0.8448], ["O", 0.5725, 0.0367, 0.7806], ["O", 0.694, 0.837, 0.9002], ["O", 0.5089, 0.827, 0.7433], ["La", 0.7057, 0.7315, 0.6278], ["O", 0.3806, 0.7949, 0.8936], ["O", 0.6928, 0.7624, 0.6739], ["La", 0.242, 0.2636, 0.8808], ["O", 0.9988, 0.4962, 0.6091], ["Sc", 0.5598, 0.9662, 0.8189], ["La", 0.7547, 0.7195, 0.9351], ["N", 0.8948, 0.4525, 0.667], ["La", 0.1811, 0.1193, 0.7615], ["La", 0.9348, 0.9174, 0.6925], ["O", 0.6843, 0.8609, 0.9614], ["La", 0.1949, 0.5673, 0.904], ["La", 0.4505, 0.3209, 0.6351], ["La", 0.8726, 0.646, 0.8683], ["La", 0.5865, 0.2224, 0.7553], ["O", 0.585, 0.0409, 0.6767], ["O", 0.5772, 0.3707, 0.7848], ["La", 0.3473, 0.0527, 0.6969], ["O", 0.4714, 0.5795, 0.7124], ["N", 0.6547, 0.2932, 0.614], ["La", 0.558, 0.8311, 0.697], ["O", 0.8963, 0.8655, 0.8453], ["O", 0.2181, 0.3105, 0.6509], ["Sc", 0.711, 0.785, 0.8198], ["O", 0.7537, 0.9848, 0.8107], ["O", 0.3407, 0.8841, 0.8109], ["N", 0.9851, 0.6587, 0.9717], ["O", 0.5946, 0.1148, 0.8457], ["La", 0.5229, 0.8826, 0.9337], ["O", 0.056, 0.1129, 0.9102], ["La", 0.4517, 0.5964, 0.7596], ["La", 0.2105, 0.6214, 0.8224], ["Sc", 0.8923, 0.9514, 0.883], ["La", 0.4053, 0.016, 0.8755], ["La", 0.5741, 0.3481, 0.8306], ["O", 0.7451, 0.5081, 0.9175], ["La", 0.794, 0.2493, 0.8782], ["O", 0.282, 0.6465, 0.775], ["O", 0.3064, 0.8509, 0.5979], ["O", 0.0479, 0.4009, 0.8055], ["Sc", 0.814, 0.4804, 0.6302], ["Sc", 0.3537, 0.4792, 0.9487], ["O", 0.0777, 0.4048, 0.7033], ["La", 0.2671, 0.3432, 0.7007], ["O", 0.8764, 0.6772, 0.6092], ["O", 0.4998, 0.0348, 0.9622], ["N", 0.8744, 0.7046, 0.7162], ["N", 0.3642, 0.0276, 0.7446], ["La", 0.6854, 0.0947, 0.6315], ["N", 0.3535, 0.4662, 0.908], ["O", 0.7934, 0.2265, 0.7424], ["La", 0.1275, 0.8527, 0.6288], ["N", 0.3409, 0.6594, 0.9551], ["O", 0.7835, 0.9893, 0.7118], ["Sc", 0.0788, 0.1321, 0.6307]]}, "definitions": "The barrier for holes is the channel's valence edge less the insulator's, and that for electrons is the insulator's conduction edge less the channel's. By our own rule, the glass's valence edge passes over one filled level for every 20 anions, which in oxides usually puts it 0.2 to 0.7 eV under the highest, and with nitrogen can put it further. Its conduction edge passes over up to as many empty levels that are spread over fewer than ten atoms.", "run_times": ["r²SCAN and HSE06 on the channel's crystal (4 atoms): 11 s on 16 vCPUs (Intel Xeon).", "melt, quench and vibrations of the glass with PET-MAD, 6 runs (95 atoms): 1,102 to 1,860 s each on 4 vCPUs (AMD EPYC, Intel Xeon).", "r²SCAN relaxation of the glass in the DFT code, 6 runs (95 atoms): 189 to 682 s each on 16 vCPUs (AMD EPYC, Intel Xeon).", "levels of the glass in the DFT code, once with HSE06 and twice with dielectric-dependent PBE0, 6 runs (95 atoms): 305 to 1,745 s each on 16 vCPUs (AMD EPYC, Intel Xeon).", "melt and quench of the insulator on the channel with PET-MAD, 10 runs (273 atoms): 618 to 2,883 s each on 16 vCPUs (AMD EPYC, Intel Xeon).", "r²SCAN relaxation of the stack in the DFT code, 10 runs (363 atoms): 560 to 1,389 s each on 16 vCPUs (AMD EPYC, Intel Xeon)."]}